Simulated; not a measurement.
{"formula": "C18H14N2O2S2", "space_group": "P2_1/c", "property": "relaxed structure and formation energy", "method": {"name": "r²SCAN+rVV10", "program": "dft", "known_error": "On molecular and organic crystals with hydrogen in our tests, none with a Hubbard U, it put 14 formation energies 0.1 eV per atom below their measured enthalpies, and made volumes 5% too small, on average. Its competing phases and elements may have used any of our builds. Put on one zero, their energies agreed within 0.13 meV per atom in nine of ten, but about one magnetic run in fifty ended in another state."}, "notes": ["The hull is built from a list of measured and predicted phases of these elements, in the same method. Most of those were relaxed by a learned potential and then loosely by DFT, which in a few left the potential's cell as it was.", "The formation energy leaves out zero-point energy, which matters with so much hydrogen.", "The cohesive energy is relative to free atoms, and not to free molecules.", "An organic compound can lie far above the hull and still keep, since its bonds change only over high barriers.", "The groups are judged by their atoms' distances, and leave out bonds to metals.", "A label such as C1 counts that element's sites, in the structure's order.", "The formation energy is relative to graphite, H₂ molecules, O₂ molecules, N₂ molecules and orthorhombic S₈.", "Our list of phases has no other structure of this formula, so none was compared.", "In a crystal of molecules, the gap in r²SCAN+rVV10 was typically 35 to 45% narrower than by G₀W₀ in our tests."], "values": {"formation_energy_eV_per_atom": -0.063, "energy_above_hull_meV_per_atom": 234, "cohesive_energy_eV_per_atom": 5.14, "band_gap_eV": 2.11, "gap_is_direct": true, "least_direct_gap_eV": 2.11, "density_g_per_cm3": 1.61, "volume_Å3_per_atom": 9.63, "magnetic_order": "none", "covalent_groups_of_non_metals_per_formula_unit": {"C18H14N2O2S2": 1}, "dimensions_of_bonding": 0, "is_polar": false, "nearest_neighbours_Å": {"C–H": 1.08, "C–N": 1.32, "C–O": 1.35, "C–C": 1.38, "C–S": 1.72}, "neighbours": {"C1, C4, C8 and C9": "1 H at 1.08 to 1.09 Å and 2 C at 1.38 to 1.40 Å (C–C–C 119 to 122°)", "C2 and C3": "1 N at 1.32 to 1.35 Å, 1 C at 1.39 to 1.45 Å (N–C–C 118 to 124°) and 1 S at 1.72 to 1.77 Å", "C5": "3 C (2 at 1.40 and 1 at 1.45 Å)", "C6": "3 H at 1.09 Å and 1 O at 1.43 Å", "C7": "1 O at 1.35 Å and 2 C at 1.40 Å", "H1, H2, H3, H4, H5, H6 and H7": "1 C at 1.08 to 1.09 Å", "O": "2 C at 1.35 and 1.43 Å (117° apart)", "N": "2 C at 1.32 and 1.35 Å (110° apart)", "S": "2 C at 1.72 and 1.77 Å (89° apart)"}, "lowest_mixture_of_other_formulas": [{"formula": "C", "share_of_atoms": 0.461}, {"formula": "(NH4)2S", "space_group": "Fm-3m", "share_of_atoms": 0.217, "formation_energy_eV_per_atom": -0.377, "structure_is_from": "OQMD"}, {"formula": "H2O", "space_group": "R-3", "share_of_atoms": 0.158, "formation_energy_eV_per_atom": -1.067, "structure_is_from": "the Materials Project"}, {"formula": "(NH4)2S5", "space_group": "P2_1/c", "share_of_atoms": 0.099, "formation_energy_eV_per_atom": -0.3, "structure_is_from": "the Materials Project"}, {"formula": "CH4", "space_group": "I-43m", "share_of_atoms": 0.066, "formation_energy_eV_per_atom": -0.258, "structure_is_from": "the Materials Project"}], "energy_above_that_mixture_meV_per_atom": 234}, "measured": ["Measured at 296 K: a = 3.983 Å, b = 10.600 Å, c = 18.559 Å and β = 91.33° (Ando et al., Journal of Materials Chemistry, 2007; COD 7202478). The relaxed volume is 6.5% smaller. In the measured cell, the relaxed fractional coordinates put every atom but H within 0.10 Å of its measured place, and every H within 0.25 Å. A measured place of H is often rough, above all where it was found with X-rays, which hardly see H and put it too near the atom that it is bonded to.", "Measured: optical gap 2.46 eV (diffuse reflectance).", "Measured: volume 10.31 Å³/atom (296 K, diffraction)."], "structure": {"cell": {"a": 3.829, "b": 10.384, "c": 18.429, "beta": 92.42}, "sites": [["C", "4e", 0.0629, 0.1277, 0.264], ["C", "4e", 0.0753, 0.5593, 0.9931], ["C", "4e", 0.1031, 0.0165, 0.3833], ["C", "4e", 0.1187, 0.1322, 0.1903], ["C", "4e", 0.1749, 0.0236, 0.3069], ["C", "4e", 0.2358, 0.1289, 0.0419], ["C", "4e", 0.2919, 0.0301, 0.158], ["C", "4e", 0.3545, 0.577, 0.7737], ["C", "4e", 0.4114, 0.574, 0.7004], ["H", "4e", -0.048, 0.1378, 0.0435], ["H", "4e", 0.023, 0.2135, 0.1584], ["H", "4e", 0.079, 0.7064, 0.2122], ["H", "4e", 0.3096, 0.105, 0.9872], ["H", "4e", 0.3585, 0.2195, 0.0596], ["H", "4e", 0.4507, 0.6572, 0.8065], ["H", "4e", 0.4462, 0.1506, 0.8253], ["O", "4e", 0.3575, 0.0243, 0.0867], ["N", "4e", 0.1742, 0.5838, 0.9252], ["S", "4e", 0.0928, 0.6474, 0.0725]], "relaxed_in": "r²SCAN+rVV10", "before_relaxation": {"source": "a measured one from the Crystallography Open Database", "space_group": "P2_1/c", "cell": {"a": 3.983, "b": 10.6, "c": 18.559, "beta": 91.33}, "sites": [["C", "4e", 0.0671, 0.1271, 0.2653], ["C", "4e", 0.0736, 0.5569, 0.993], ["C", "4e", 0.1016, 0.0171, 0.3838], ["C", "4e", 0.1298, 0.1334, 0.192], ["C", "4e", 0.1749, 0.0249, 0.3073], ["C", "4e", 0.2557, 0.1316, 0.0441], ["C", "4e", 0.2994, 0.0348, 0.1596], ["C", "4e", 0.35, 0.5721, 0.7737], ["C", "4e", 0.4118, 0.568, 0.7009], ["H", "4e", 0.0141, 0.1387, 0.0446], ["H", "4e", 0.0528, 0.205, 0.1635], ["H", "4e", 0.0526, 0.696, 0.212], ["H", "4e", 0.3185, 0.121, 0.9949], ["H", "4e", 0.3457, 0.2113, 0.0606], ["H", "4e", 0.4293, 0.6438, 0.8023], ["H", "4e", 0.4652, 0.1354, 0.8214], ["O", "4e", 0.3722, 0.0301, 0.0883], ["N", "4e", 0.1725, 0.5818, 0.9246], ["S", "4e", 0.092, 0.6442, 0.0718]]}}, "notes_on_the_results": {"notes": ["DFT reaches this structure both by itself and after a learned potential has taken the relaxation's first steps. No distortion of lower symmetry was looked for, except any that an order of spins or orbitals brings, so the crystal may be unstable against one.", "Its volume ends 7% smaller than in the measured structure from which it began. The calculation leaves out thermal and zero-point expansion.", "The strongest bonds, judged by their lengths, form separate C₁₈H₁₄O₂N₂S₂ groups, and the shortest contact between those is H–O at 2.33 Å. Between atoms other than H it is C–O at 3.30 Å.", "No moments survive from a start with parallel spins.", "The band gap is direct, at a point near k = (0, 0, 0.33). The conduction bands are as low at Γ, to within 0.01 eV. Here k is in the reciprocal axes of the conventional cell."]}, "run_times": {"relaxation_and_ground_state": ["The learned potential PET-MAD, first guess at the structure, which DFT may not use (76 atoms): 51 s on 4 vCPUs (Intel Xeon).", "r²SCAN+rVV10 single point, 2 runs (76 atoms, 16 k-points, spin-polarised): 17 to 26 s each on 16 vCPUs.", "r²SCAN+rVV10 relaxation, 4 runs (76 atoms): from 8 s (16 k-points, 2 steps) to 31 s (16 k-points, 13 steps) on 16 vCPUs (AMD EPYC), summing to 71 s.", "r²SCAN+rVV10 single point with band energies, 4 runs (76 atoms, 16 k-points): from 9 s (bands at 19 k-points) to 20 s (bands at 40 k-points) on 16 vCPUs, summing to 61 s.", "Together these used 50 vCPU-minutes."]}}